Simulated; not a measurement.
{"formula": "YMnAlS4", "space_group": "Imma", "property": "band gap and magnetic moments under pressure", "method": {"name": "r²SCAN, from cells of slightly less and more volume with the shape and atoms relaxed, at 0 K", "program": "dft", "known_error": "In our tests of r²SCAN on nine mostly stiff crystals without moments, the gap's dE/d ln V was on average 1.0 eV from the measured one and its dE/dP 7 meV per GPa, though a soft crystal's error per GPa can be many times that, and those tests say nothing of a magnet's slopes."}, "notes": ["The remaining notes are on the crystal's structure and ground state.", "r²SCAN can choose the wrong magnetic order, or give one to a crystal that really has none."], "caution": "The crystal's structure or ground state is in some doubt; see the notes after the results.", "structure": {"cell": {"a": 7.486, "b": 7.561, "c": 10.574}, "sites": [["Y", "4a", 0, 0, 0], ["Mn", "4c", 0.25, 0.25, 0.25], ["Al", "4e", 0, 0.25, 0.6299], ["S", "8h", 0, 0.0072, 0.256], ["S", "8i", 0.2425, 0.25, 0.4971]], "relaxed_in": "r²SCAN", "starting_structure": "a calculated one from the Alexandria database"}, "values": {"gap_slope_with_pressure_meV_per_GPa": -30.5, "gap_slope_with_log_volume_eV": 2.43, "least_direct_gap_slope_with_log_volume_eV": 2.43, "log_moment_slope_with_log_volume": 0.13, "hydrostatic_bulk_modulus_GPa": 79.6}, "ground_state": {"method": "r²SCAN", "program": "dft", "energy_above_hull_meV_per_atom": 75, "band_gap_eV": 0.74, "magnetic_order": "antiferromagnetic"}, "notes_on_the_results": {"notes": ["With 2% less and more volume (steps of 0.02 in ln V), and the shape and atoms relaxed, in the same magnetic order, the pressure changes by +1.66 and −1.53 GPa, which is a bulk modulus of 79.6 GPa. Each 1% of volume changes a by 0.32%, b by 0.32% and c by 0.36%.", "The r²SCAN gap changes by −51 meV when squeezed and by +46 meV when stretched, so dE/d ln V is 2.43 eV and dE/dP is −30.5 meV per GPa.", "The gap stays direct, so the least direct gap has nearly the same slope.", "The integral of the spin density's size, which is 0.69 μB per atom, changes by −0.27% when squeezed and by +0.25% when stretched, so d ln m/d ln V is 0.13.", "The remaining notes are on the crystal's structure and ground state.", "Without a U, the gap in r²SCAN of a compound with moments on an open d shell can be several times too narrow."]}, "run_times": {"this_property": ["r²SCAN relaxation in a fixed cell, 8 runs (28 atoms, 72 k-points, spin-polarised): from 20 s (2 steps) to 67 s (4 steps) on 16 vCPUs (AMD EPYC), summing to 6.1 min.", "r²SCAN single point with band energies, 3 runs (28 atoms, 72 k-points, bands at 33 k-points, spin-polarised): 30 to 32 s each on 16 vCPUs (AMD EPYC), summing to 94 s.", "Together these used 2.0 vCPU-hours."]}}